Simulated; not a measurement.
{"material": "amorphous Al₆₁Hf₂₀Zr₁₀Sr₉ oxide", "family": "amorphous high-κ oxides", "design": {"base": "Al", "second": "Zr", "second_percent": 10, "third": "Hf", "third_percent": 20, "fourth": "Sr", "fourth_percent": 9, "nitrogen": 0}, "nominal_atomic_percent": {"Al": 23.42, "Hf": 7.68, "O": 61.61, "Sr": 3.45, "Zr": 3.84}, "method": "One cell of this glass, which learned potentials quenched from the melt and DFT then relaxed. One cell's values scatter about the glass's. Springs kept the hot anions from pairing. So fast a quench leaves more disorder than a real glass has, and the composition may really crystallise or unmix. VASP then calculated the cells in r²SCAN+rVV10 at one k-point, without spin. A cell counts as relaxed if no force is over 0.15 eV/Å. A learned potential proposes how the ions follow a strain or a field, and directions in which it slides are pinned. That can leave one cell's modulus a fifth too high. The moduli are Voigt's averages, an upper bound. Neighbours are counted within 1.32 times the cation's usual distance to its three nearest anions, and their means are over the cations. The mean bond length averages each kind of bond's median. The formation energy is from the elements' crystals and molecules, whose runs had their own cutoff and k-meshes, with no correction. The electrons' responses are plain r²SCAN's. The spectrum is of independent electrons on a finer mesh, with the empty bands raised by HSE06's shift. Tauc's line is fitted where α is 30,000 to 200,000 per cm, and no gap is given where it ends well below the cells' lowest transitions. The index is at 633 nm, from ε∞ in a finite field, with that spectrum's dispersion.", "check_against_measurements": {"summary": "Against measurements on dense films and bulk glasses of oxides and oxynitrides, this method's mean error, and its root-mean-square error in a change, were: density 1% low and 5% (45 cases); Young's modulus 18% low and 21% (29 cases); index 1% high and 3% (34 cases); dielectric constant κ 3% low and 37% (76 cases); Tauc gap 13% low and 23% (31 cases, and 1 with no value). Over amorphous materials of all sorts, they were 1% high and 2% for 50 bond lengths, and 1% high and 13% for 53 coordination numbers. No formation energy or thermal conductivity was compared.", "properties": {"density": {"bar": "met", "least_change_taken_as_resolved": "12%"}, "Young's modulus": {"bar": "missed, with an error in a change of 21% (23% among films), against a bar of 11% and 64% for predicting no change", "least_change_taken_as_resolved": "26%"}, "refractive index": {"bar": "missed, with an error in a change of 4.1% among films, against a bar of 3.5% and 19% for predicting no change", "least_change_taken_as_resolved": "7%"}, "dielectric constant κ": {"bar": "missed, with an error in a change of 37% (45% among films), against a bar of 15% and 90% for predicting no change", "least_change_taken_as_resolved": "57%"}, "Tauc gap": {"bar": "missed, with an error in a change of 23%, against a bar of 9% and 39% for predicting no change", "least_change_taken_as_resolved": "26%"}, "mean bond length": {"bar": "missed, with an error in a change of 2.7% among films, against a bar of 2% and 22% for predicting no change", "least_change_taken_as_resolved": "4%"}, "mean coordination number": {"bar": "missed, with an error in a change of 13% (15% among films), against a bar of 10% and 69% for predicting no change", "least_change_taken_as_resolved": "17%"}}}, "atoms_in_the_cell": {"Al": 24, "Hf": 8, "O": 64, "Sr": 4, "Zr": 4}, "density_g_per_cm3": 5.164, "youngs_modulus_gpa": 139.456, "mean_coordination": 5.425, "mean_bond_length_angstrom": 2.026, "formation_energy_ev_per_atom": -3.417, "static_dielectric_constant": 13.167, "refractive_index": 1.845, "tauc_gap_ev": 5.633, "bulk_modulus_gpa": 110.186, "shear_modulus_gpa": 54.092, "electronic_dielectric_constant": 3.331, "hse06_gap_between_levels_at_gamma_ev": 5.019, "failures": [], "structure_from_the_learned_potential": {"cubic_cell_side_angstrom": 10.712, "positions_angstrom": {"Al": [[9.794, 0.591, 9.336], [10.661, 3.678, 9.08], [3.459, 2.001, 6.999], [5.023, 2.469, 1.383], [4.45, 8.979, 4.305], [8.82, 6.095, 2.737], [0.278, 1.666, 6.49], [7.746, 4.558, 10.024], [6.891, 0.147, 8.402], [4.603, 9.062, 10.171], [9.169, 9.799, 6.875], [3.973, 0.834, 9.696], [2.187, 4.826, 3.557], [7.067, 7.758, 8.236], [2.159, 6.653, 9.632], [2.436, 0.053, 5.557], [7.806, 2.268, 5.921], [6.799, 5.159, 6.847], [5.431, 3.536, 8.803], [3.948, 7.585, 7.161], [7.887, 2.029, 10.475], [7.856, 7.441, 0.434], [4.391, 4.704, 5.794], [5.298, 1.015, 4.347]], "Hf": [[2.865, 0.153, 2.039], [9.98, 6.706, 8.423], [2.916, 7.383, 1.791], [5.203, 6.21, 10.257], [1.391, 9.377, 8.367], [7.645, 2.84, 2.626], [10.191, 0.258, 3.663], [10.501, 8.682, 0.893]], "O": [[5.457, 3.899, 7.004], [3.007, 9.974, 3.955], [4.301, 9.805, 1.079], [1.858, 6.009, 0.586], [4.33, 5.781, 1.401], [8.561, 9.056, 0.826], [9.745, 2.25, 9.812], [8.073, 0.412, 9.71], [3.044, 10.092, 9.348], [0.159, 10.18, 10.05], [2.142, 3.796, 2.155], [5.839, 10.054, 4.035], [7.083, 5.785, 0.409], [4.477, 7.615, 3.199], [4.278, 2.121, 8.535], [8.348, 7.434, 9.41], [1.967, 1.09, 7.199], [4.07, 0.994, 5.672], [1.852, 6.535, 3.267], [1.959, 9.322, 6.405], [6.774, 2.057, 4.447], [3.85, 4.705, 4.11], [0.31, 3.28, 7.347], [8.951, 4.307, 3.199], [10.249, 8.525, 7.437], [9.389, 6.46, 4.355], [6.61, 1.667, 1.076], [3.562, 1.638, 0.516], [9.157, 9.849, 5.155], [1.817, 9.027, 1.475], [5.271, 7.671, 8.432], [3.585, 7.624, 10.468], [10.089, 0.452, 7.583], [7.167, 1.195, 7.076], [7.054, 2.981, 9.293], [7.186, 6.761, 2.859], [0.912, 0.799, 5.017], [9.493, 6.784, 1.277], [8.045, 4.027, 6.275], [1.328, 3.3, 10.133], [1.001, 0.84, 2.33], [1.012, 4.414, 4.847], [5.931, 5.637, 5.256], [9.523, 2.182, 5.353], [10.597, 5.969, 6.555], [9.286, 4.857, 9.187], [10.356, 9.181, 2.882], [3.379, 6.046, 6.452], [6.396, 5.251, 8.778], [0.566, 7.734, 9.733], [4.446, 1.438, 2.835], [2.476, 7.675, 8.163], [3.518, 5.353, 9.313], [4.734, 8.464, 5.913], [8.906, 1.275, 2.521], [5.862, 3.775, 2.446], [6.117, 8.088, 0.066], [7.546, 9.371, 7.602], [4.904, 3.713, 10.631], [7.74, 6.692, 7.004], [3.047, 3.543, 6.377], [8.339, 3.48, 0.762], [0.97, 5.439, 8.737], [5.479, 10.553, 9.429]], "Sr": [[0.553, 7.932, 4.859], [6.644, 10.066, 1.682], [7.309, 8.051, 4.988], [0.029, 2.83, 1.44]], "Zr": [[5.46, 5.693, 3.14], [9.718, 4.629, 5.219], [2.829, 4.189, 0.295], [1.68, 4.927, 6.896]]}}, "structure_relaxed_by_dft": {"cubic_cell_side_angstrom": 10.705, "positions_angstrom": {"Al": [[9.791, 0.595, 9.326], [10.651, 3.68, 9.064], [3.457, 2.011, 6.989], [5.021, 2.464, 1.382], [4.452, 8.979, 4.307], [8.822, 6.091, 2.737], [0.279, 1.667, 6.48], [7.736, 4.554, 10.016], [6.88, 0.147, 8.395], [4.591, 9.049, 10.156], [9.163, 9.797, 6.876], [3.962, 0.828, 9.681], [2.191, 4.822, 3.559], [7.056, 7.76, 8.231], [2.144, 6.639, 9.628], [2.438, 0.06, 5.558], [7.808, 2.263, 5.916], [6.803, 5.154, 6.848], [5.423, 3.527, 8.796], [3.935, 7.595, 7.153], [7.885, 2.028, 10.472], [7.846, 7.43, 0.446], [4.395, 4.704, 5.786], [5.302, 1.025, 4.347]], "Hf": [[2.857, 0.149, 2.039], [9.955, 6.699, 8.417], [2.936, 7.393, 1.781], [5.195, 6.205, 10.245], [1.383, 9.352, 8.366], [7.635, 2.838, 2.622], [10.177, 0.257, 3.659], [10.494, 8.67, 0.887]], "O": [[5.454, 3.897, 6.999], [3.007, 9.968, 3.957], [4.274, 9.754, 1.097], [1.857, 6.007, 0.592], [4.327, 5.779, 1.396], [8.551, 9.046, 0.836], [9.737, 2.252, 9.808], [8.069, 0.414, 9.696], [3.043, 10.069, 9.344], [0.16, 10.169, 10.035], [2.147, 3.78, 2.163], [5.837, 10.057, 4.034], [7.066, 5.774, 0.411], [4.485, 7.615, 3.2], [4.271, 2.117, 8.53], [8.331, 7.429, 9.413], [1.965, 1.098, 7.185], [4.067, 1.007, 5.661], [1.869, 6.531, 3.256], [1.984, 9.313, 6.412], [6.773, 2.067, 4.445], [3.856, 4.709, 4.101], [0.309, 3.284, 7.331], [8.944, 4.304, 3.201], [10.24, 8.523, 7.44], [9.395, 6.459, 4.352], [6.611, 1.669, 1.073], [3.558, 1.619, 0.518], [9.154, 9.844, 5.157], [1.799, 9.019, 1.476], [5.258, 7.674, 8.431], [3.569, 7.613, 10.446], [10.08, 0.462, 7.573], [7.152, 1.192, 7.066], [7.041, 2.978, 9.295], [7.193, 6.77, 2.849], [0.909, 0.786, 5.012], [9.489, 6.771, 1.267], [8.049, 4.018, 6.28], [1.324, 3.302, 10.121], [0.991, 0.837, 2.32], [1.023, 4.415, 4.846], [5.942, 5.628, 5.252], [9.526, 2.18, 5.342], [10.582, 5.97, 6.557], [9.268, 4.848, 9.169], [10.344, 9.171, 2.882], [3.389, 6.054, 6.43], [6.389, 5.252, 8.765], [0.566, 7.724, 9.731], [4.454, 1.436, 2.832], [2.451, 7.639, 8.146], [3.504, 5.345, 9.302], [4.752, 8.456, 5.91], [8.892, 1.271, 2.511], [5.854, 3.773, 2.436], [6.102, 8.073, 0.073], [7.546, 9.367, 7.604], [4.894, 3.705, 10.623], [7.748, 6.688, 7.01], [3.046, 3.557, 6.38], [8.335, 3.488, 0.763], [0.95, 5.431, 8.741], [5.473, 10.544, 9.432]], "Sr": [[0.566, 7.933, 4.852], [6.627, 10.049, 1.68], [7.318, 8.056, 4.98], [0.029, 2.834, 1.444]], "Zr": [[5.462, 5.692, 3.13], [9.719, 4.623, 5.219], [2.827, 4.181, 0.304], [1.689, 4.954, 6.901]]}}, "run_times": ["melt and quench on the learned potential PET-MAD-S 1.6 (with VASP's single points, to correct its pressure), 6 runs (101 to 104 atoms): 6,960 to 12,617 s each on 4 vCPUs (AMD EPYC).", "r²SCAN+rVV10 relaxation in VASP, 6 runs (101 to 104 atoms): 306 to 499 s each on 16 vCPUs (AMD EPYC, Intel Xeon).", "r²SCAN response to a field in VASP, 4 runs (101 to 104 atoms): 696 to 1,537 s each on 16 vCPUs (AMD EPYC, Intel Xeon).", "r²SCAN+rVV10 force constants in VASP, 4 runs (101 to 104 atoms): 661 to 1,053 s each on 16 vCPUs (AMD EPYC).", "r²SCAN+rVV10 elastic constants in VASP, 6 runs (101 to 104 atoms): 695 to 1,332 s each on 16 vCPUs (AMD EPYC, Intel Xeon).", "HSE06 levels in VASP, 4 runs (101 to 104 atoms): 152 to 328 s each on 16 vCPUs (AMD EPYC, Intel Xeon).", "r²SCAN optical spectrum in VASP, 4 runs (101 to 104 atoms): 467 to 663 s each on 16 vCPUs (AMD EPYC)."]}